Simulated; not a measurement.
{"formula": "AlVMoO7", "space_group": "Pnma", "property": "Seebeck coefficient against doping and temperature", "of": {"carriers": "holes"}, "method": {"name": "Boltzmann equation at a constant relaxation time, on HSE06's bands with spin–orbit coupling, as our own script fitted them to its levels and r²SCAN's", "program": "The DFT code and BoltzTraP2 26.3.1", "known_error": "In our only tests with gaps over 1 eV in r²SCAN, on three oxides and TiCoSb, whose gaps reach 2.2 eV, it fell short of all 14 measured coefficients, typically by a third. Our checks add no k-points between the lines that a note describes, so a value can occasionally be off by several times what they show, above all where many bands cross near an edge, as in a supercell."}, "notes": ["Each mass is that of one parabolic band with as many holes and the same conductivity or Seebeck coefficient.", "The values without an axis are for grains of all orientations side by side.", "While one sign of carrier conducts, the coefficient depends on how the relaxation time changes with energy, and not on its length. The second set of values has scattering in proportion to the density of states, which in doped crystals missed measurements by more, nearly always falling short, and sometimes had the wrong sign.", "Doping only moves the Fermi level in the static crystal's bands, which is crude at 10²¹ per cm³. Phonon drag and polarons are left out, and whether the crystal can be so doped or so heated isn't calculated.", "The remaining notes are on the crystal's structure and ground state.", "In our tests on thirteen oxides of pentavalent V, the gap in r²SCAN was from 13% narrower than the measured one to 30% wider, and more often wider."], "caution": "Some of these results are doubtful; see the notes after them.", "structure": {"cell": {"a": 12.788, "b": 5.372, "c": 8.171}, "sites": [["Al", "4c", 0.1123, 0.25, 0.2346], ["V", "4c", 0.0132, 0.25, 0.5695], ["Mo", "4c", 0.3555, 0.25, 0.454], ["O", "4c", 0.0921, 0.25, 0.7177], ["O", "4c", 0.2468, 0.25, 0.322], ["O", "4c", 0.4731, 0.25, 0.3423], ["O", "8d", 0.07, 0.0209, 0.4026], ["O", "8d", 0.1482, 0.008, 0.0848]], "relaxed_in": "r²SCAN", "starting_structure": "a measured one from the Crystallography Open Database"}, "values": {"net_doping_per_cm3": [1e+18, 1e+19, 1e+20, 1e+21], "seebeck_coefficient_microvolt_per_K": {"300 K": [691, 492, 296, 112], "600 K": [770, 572, 374, 183], "900 K": [822, 624, 426, 232]}, "seebeck_coefficient_with_scattering_by_density_of_states_microvolt_per_K": {"300 K": [646, 447, 251, 69], "600 K": [724, 525, 328, 136], "900 K": [778, 579, 382, 189]}, "seebeck_coefficient_by_axis_microvolt_per_K": {"a": {"300 K": [null, null, null, null], "600 K": [null, null, null, null], "900 K": [null, null, null, null]}, "b": {"300 K": [696, 498, 300, 106], "600 K": [756, 558, 360, 163], "900 K": [806, 608, 410, 216]}, "c": {"300 K": [659, 460, 263, 74], "600 K": [737, 539, 341, 152], "900 K": [794, 596, 398, 207]}}, "conductivity_over_relaxation_time_1e18_per_ohm_m_s": {"300 K": [0.0066, 0.066, 0.65, 5.4], "600 K": [0.0044, 0.044, 0.44, 3.8], "900 K": [0.0033, 0.033, 0.33, 3.0]}, "conductivity_over_relaxation_time_by_axis_1e18_per_ohm_m_s": {"a": {"300 K": [null, null, null, null], "600 K": [null, null, null, null], "900 K": [null, null, null, null]}, "b": {"300 K": [0.013, 0.13, 1.3, 11], "600 K": [0.0084, 0.084, 0.83, 7.1], "900 K": [0.0058, 0.058, 0.57, 5.1]}, "c": {"300 K": [0.0049, 0.049, 0.47, 3.0], "600 K": [0.0025, 0.025, 0.24, 1.9], "900 K": [0.0016, 0.016, 0.16, 1.4]}}, "fermi_level_below_the_valence_band_top_eV": {"300 K": [-0.15, -0.09, -0.03, 0.05], "600 K": [-0.36, -0.24, -0.12, 0.01], "900 K": [-0.59, -0.41, -0.23, -0.04]}, "conductivity_mass_in_electron_masses": {"300 K": [4.2, 4.2, 4.3, 5.2], "600 K": [6.4, 6.4, 6.5, 7.3], "900 K": [8.5, 8.5, 8.6, 9.3]}, "seebeck_mass_in_electron_masses": {"300 K": [4.6, 4.6, 4.6, 4.2], "600 K": [4.3, 4.3, 4.2, 4.1], "900 K": [4.2, 4.2, 4.2, 4.2]}, "highest_power_factor_over_relaxation_time_1e10_W_per_m_K2_s": {"300 K": 8.1, "600 K": 13, "900 K": 16}, "doping_at_that_power_factor_per_cm3": {"300 K": 4e+20, "600 K": 1e+21, "900 K": 1e+21}, "seebeck_coefficient_at_that_power_factor_microvolt_per_K": {"300 K": 173, "600 K": 183, "900 K": 232}, "gap_of_these_bands_eV": 3.86}, "ground_state": {"method": "r²SCAN", "program": "dft", "energy_above_hull_meV_per_atom": 1, "magnetic_order": "none"}, "notes_on_the_results": {"notes": ["The bands are r²SCAN's, corrected by a fit to HSE06's own levels at 35 k-points. Near the edges the fit misses a point that is left out of it by about 3 meV, on average.", "The bands have a gap of 3.86 eV, against a gap of 2.61 eV in r²SCAN with spin–orbit coupling.", "The sums count the calculated bands' states within 1.2 eV of the band edges, with BoltzTraP2's limit on the Fermi function's argument (fd._FD_XMAX) set to 60. For the second set, our script finds the mean squared velocity at each energy in bins of 0.005 meV, on up to eight randomly shifted k-meshes.", "BoltzTraP2 interpolated the bands from 147 k-points that symmetry leaves distinct, and misses further points near the edges by about 1 meV. The crystal's lattice planes lie up to 12.8 Å apart, so each k-point near a band edge was put on a line of 12 across the zone, at right angles to those planes. As a check, the sums were repeated with lines of half as many, and with a Fourier series that is smoother from one line to the next, each time with other random shifts. That changes the given tables of Seebeck coefficients and conductivities by 4% or less, with a coefficient's size taken as at least 86 μV/K and at most 500. Any that it changes by over 5%, or doesn't give, is null, as is an axis's coefficient wherever its conductivity is. So is any mass or power factor that rests on one, or itself changes by over 10%, or whose best doping isn't settled.", "The highest power factor is sought among the dopings of 10¹⁷ to 10²¹ per cm³ that give the coefficient the carriers' own sign, and leave the Fermi level within 0.5 eV of the gap. At 600 and 900 K it is still rising at one of those limits."]}, "run_times": {"this_property": ["r²SCAN+SOC single point with band energies, 4 runs (40 atoms, 24 k-points): from 23 s (bands at 5 k-points) to 1.8 min (bands at 33 k-points) on 16 vCPUs, summing to 4.0 min.", "Gaussian-process model of a hybrid's correction to the bands, 3 runs: 1 s each on 4 vCPUs (AMD EPYC), summing to 3 s.", "HSE06+SOC single point with band energies, 5 runs (40 atoms, 8 k-points, bands at 6 k-points, light settings): 3.5 to 5.8 min each on 32 vCPUs (Intel Xeon), summing to 24 min.", "r²SCAN+SOC single point with band energies, 2 runs (40 atoms, 24 k-points): 72 s (bands at 44 k-points) and 11 min (bands at 43 k-points) on 16 vCPUs (Intel Xeon).", "BoltzTraP2, band interpolation and Boltzmann transport, 3 runs (40 atoms, 26 bands): from 22 s (84 irreducible k-points) to 27 s (147 irreducible k-points) on 4 vCPUs (AMD EPYC), summing to 76 s.", "Together these used 17 vCPU-hours."]}}